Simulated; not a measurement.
{"formula": "Al8SbAs7", "space_group": "F-43m", "property": "point defect", "of": {"defect": "O on As's site", "site": ["As", "24g", 0.5004, 0.25, 0.25]}, "method": {"name": "HSE06 supercell at one k-point, with the atoms relaxed from where r²SCAN left them after a search in PBEsol, and corrected for its size, with r²SCAN's changes of energy in a larger supercell of 128 atoms", "program": "VASP 6.6.1, with our DFT code for the band gap and the permittivities, and pydefect 0.10.1 for the correction", "known_error": "Twenty donors' levels were 0.13 eV from measured ones on average, but the eight deeper than 0.1 eV were 0.3 off and the worst 1.2; those tests had no larger supercell and no relaxation in the hybrid."}, "notes": ["Only the nearest neighbours are listed, so longer bonds may be left out. An element's sites are numbered in the order in which the structure lists them.", "The remaining notes are on the crystal's structure and ground state.", "The gap in r²SCAN is typically 20 to 30% too narrow, by our tests.", "With spin–orbit coupling a gap in r²SCAN is usually too narrow, so it needn't be nearer the real one than the gap without."], "caution": "Some of these results are doubtful; see the notes after them.", "values": {"host_band_gap_eV": 1.69, "stable_charges": [1, -1], "further_charges_may_be_stable": true, "transition_levels": [{"charges": "+1/-1", "above_valence_band_eV": 0.98, "below_conduction_band_eV": 0.72}]}, "structure": {"cell": {"a": 11.485}, "sites": [["Al", "16e", 0.13, 0.13, 0.13], ["Al", "16e", 0.6246, 0.6246, 0.6246], ["Sb", "4a", 0, 0, 0], ["As", "4b", 0.5, 0.5, 0.5], ["As", "24g", 0.5004, 0.25, 0.25]], "relaxed_in": "r²SCAN", "starting_structure": "an ordered model of a disordered alloy, made by putting other elements into a structure from the Materials Project or the Crystallography Open Database and relaxing it with the learned potential PET-OMat"}, "ground_state": {"method": "r²SCAN", "program": "our DFT code", "energy_above_hull_meV_per_atom": 20, "magnetic_order": "none"}, "notes_on_the_results": {"notes": ["Charges from +1 to −1 were calculated, in a supercell of 64 atoms whose images lie 11.5 Å apart. There, at one mean-value k-point, away from Γ, VASP relaxed 17 defect structures with PBEsol, and then, with r²SCAN, the best at each charge that the defect held. A relaxation stops, often at its first step in the second functional, once it is predicted to gain under 4 meV more in the first or 8 meV in the second, and that gain is counted. One that runs out of steps may have up to 50 meV left. The size correction (after Kumagai and Oba) uses a static permittivity of 10.5. Each of two sites of As had its own search through the charges. The numbers here are for the site As2, on which the defect costs least in r²SCAN, to within 0.05 eV, at a charge of 0.", "VASP then relaxed the perfect cell and three of the defect's structures in HSE06, on the same lattice. The perfect cell's atoms moved by up to 0.01 Å, which gained 0.01 eV, and the defect's structures were given the same moves beforehand. The valence-band top is the perfect cell's highest level, moved by r²SCAN's step from its k-point to the true top. The gap of 1.69 eV is HSE06's by our DFT code on r²SCAN's structure, plus the 0.04 eV by which relaxing widened it at the cell's k-point. These values leave out spin–orbit coupling, which narrows the ground state's gap by 0.12 eV.", "With r²SCAN, VASP also relaxed the states that are stable or nearly so in a larger supercell, of 128 atoms whose images lie 16.2 Å apart, and corrected them likewise. That changed their energies by +0.03 eV at +1, −0.01 eV at 0 and −0.15 eV at −1. HSE06 wasn't run in that cell, and its energies at those charges are given the same changes.", "As the Fermi level rises through the gap, the defect's charge goes from +1 to −1. (+1/−1) lies 0.98 eV above the valence-band top and 0.72 eV below the conduction-band bottom. It takes more than one electron at once, but there the charge 0 lies 0.07 eV higher, so near that a negative U isn't shown.", "Counting from the valence-band top, the study from r²SCAN's energies, in HSE06's gap of 1.65 eV on r²SCAN's structure, has (+1/−1) at 0.91 eV.", "At a charge of +1, it has 3 Al at 1.81 to 2.62 Å, where As had 4 Al at 2.46 to 2.49 Å, and lies 0.6 Å off the site. At a charge of −1, it has 2 Al at 1.76 Å, where As had 4 Al at 2.46 to 2.49 Å, and lies 1.0 Å off the site.", "The defect's own relaxation in HSE06 gained 0.01 eV at +1, 0.01 eV at 0 and 0.02 eV at −1.", "The following capture's numbers are only for information, and aren't settled, since one of its two states isn't counted as stable. At a charge of −1 the defect can capture a hole from the valence-band top, which frees 0.91 eV. The atoms then rearrange, by 10.2 amu^½ Å in mass-weighted distance, and give 0.80 eV to phonons, so the emission peaks at 0.11 eV. Of that relaxation, 0.03 eV is the correction for the cell's size, mostly for the ions' polarisation beyond it. The motion and its forces are only those within the cell. An atom moves by 1.5 Å or more, so that distance is too long if a like site lies nearer. By the forces that set off that motion, the phonons' mean energy is 12 meV, and so the Huang–Rhys factor is 65. That makes the band 0.23 eV wide at half its height in the cold, and 0.48 eV at 300 K. The two states' parabolas cross 0.00 eV up, which is the classical barrier to capture without light. Any error in HSE06's gap passes into these energies. This capture is at the level (0/−1), 0.91 eV above the valence-band top and 0.79 eV below the conduction-band bottom. That isn't among the levels above, since the state at a charge of 0 misses being stable by 0.07 eV where it comes nearest. In that state, with one unpaired electron and 39% of the atoms' spin on one Al, it has 3 Al at 1.89 to 1.94 Å, where As had 4 Al at 2.46 to 2.49 Å, and lies 0.8 Å off the site.", "Not every starting structure settled in the search for a distortion that traps an electron at a charge of +1, so a lower state at a charge of 0 may have been missed.", "The levels on the other site are only for information, and are from r²SCAN's energies in the first supercell, counted from HSE06's valence-band top. On As1 it costs 0.52 eV more in mid-gap, and has (+1/0) at 0.46 eV; (0/−1) at 1.49 eV."]}, "run_times": {"this_property": ["Our DFT code, r²SCAN single point (16 atoms, 3×3×3 k-mesh): 7 s on 4 vCPUs (AMD EPYC).", "Our DFT code, HSE06 single point (16 atoms, 4×4×4 k-mesh): 30 s on 16 vCPUs (AMD EPYC).", "Our DFT code, r²SCAN single point with band energies (16 atoms, 4×4×4 k-mesh, bands at 4 k-points): 11 s on 4 vCPUs (AMD EPYC).", "Our DFT code, r²SCAN DFPT Γ-point phonons, permittivity and Born charges with their ground state (16 atoms, 4×4×4 k-mesh, 4×4×4 k-mesh for the density and further k-points of its own for the field's response): 36 s on 16 vCPUs (AMD EPYC).", "pydefect, finite-size charge corrections, 20 runs: 2 to 3 s each on 4 vCPUs, summing to 45 s.", "Its runs, timed or not, include those on the perfect crystal, and the semilocal search for the defect's structures."]}}